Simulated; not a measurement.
{"formula": "La2MgN2I2", "space_group": "I4/mmm", "property": "refractive index and optical absorption", "method": {"name": "r²SCAN+rVV10 by independent particles, moved to HSE06's gap, without excitons, local fields, phonons or spin–orbit coupling", "program": "dft", "known_error": "In our tests on 54 crystals with direct gaps over 1.2 eV, it missed the refractive index measured below the gap by 3% on average, while Abbe numbers were about a quarter too high, and absorption near the edge was often only half the measured."}, "notes": ["Local fields would lower the index and the absorption most for light polarised perpendicular to its layers. In our tests on four layered semiconductors, that index less the one within the layers was 0.2 to 0.6 too high, so a large birefringence may be half the real one, and a small one many times too small or of the wrong sign. If p, d or f levels of I form a band edge, spin–orbit coupling mixes them, which can brighten a weak or forbidden transition, though not one that parity forbids, and can shrink the spread between polarisations. r²SCAN+rVV10 misplaces the f levels of La, so the transitions from or to them are unreliable.", "The onsets share the error of HSE06's gap. In our tests on 150 semiconductors to which it gave 1 to 4 eV, HSE06 missed the measured gap by 0.3 eV on average, and was up to about 1 eV too narrow in ionic ones.", "Coordinates of k are in the reciprocal axes of the conventional cell."], "caution": "Some of these results are doubtful; see the notes after them.", "values": {"refractive_index_at_long_wavelengths": 2.4, "electronic_permittivity": 5.77, "refractive_index_at_589_nm": 2.57, "refractive_index_at_589_nm_by_polarisation": {"across c": 2.55, "along c": 2.6}, "birefringence_at_long_wavelengths": 0.049, "birefringence_at_589_nm": 0.049, "abbe_number": null, "onset_of_direct_absorption_at_1_per_μm_eV": 2.25, "onset_above_band_gap_eV": 0.92, "onset_of_direct_absorption_at_10_per_μm_eV": 3.32, "direct_absorption_at_589_nm_per_μm": 0.73, "efficiency_of_an_ideal_solar_cell_0.5_μm_thick_by_direct_absorption_percent": 10.3}, "structure": {"cell": {"a": 4.175, "c": 19.304}, "sites": [["La", "4e", 0, 0, 0.4209], ["Mg", "2a", 0, 0, 0], ["N", "4c", 0, 0.5, 0], ["I", "4e", 0, 0, 0.1721]], "relaxed_in": "r²SCAN+rVV10", "starting_structure": "a calculated one from the Alexandria database"}, "ground_state": {"method": "r²SCAN+rVV10", "program": "dft", "energy_above_hull_meV_per_atom": 8, "magnetic_order": "none"}, "notes_on_the_results": {"notes": ["Every transition is moved up by 0.55 eV, which makes the least direct gap 1.90 eV, as in HSE06. The band gap in HSE06 is 1.33 eV, and without phonons nothing is absorbed between the two.", "The transition across r²SCAN+rVV10's least direct gap, at the zone-boundary point k = (0, 0, 1), is weak: its Kane energy 2|p|²/m is 0.23 eV, as a mean over polarisations (0.35 across c and 0.00 along c). That is summed over the 2 transitions within about 0.03 eV of the lowest. The first transition at that point whose mean Kane energy is 1 eV or more lies 2.13 eV higher.", "Direct absorption that is under 1 per μm, but can still matter in a thick piece, begins at the least direct gap of 1.90 eV.", "Some polarisation reaches 1 per μm at 2.06 eV, but from 2.78 to 3.06 eV none does, and only at 3.10 eV do they all. By axis, it is first reached at 2.06 eV across c and 3.06 eV along c. In between, the strongest absorption falls back to 0.67 per μm, at 2.85 eV.", "Up to 9 eV, the mean ε₂, smoothed by 0.1 eV, has peaks of 0.52 at 2.5 eV, 2.0 at 3.4 eV and 9.5 at 7.0 eV.", "Light of 589 nm lies above the direct gap, so the index there is the real part of a complex one, which we haven't tested and which can change fast with the wavelength. The mean index rises by 0.0432 from 656 to 486 nm, for an Abbe number of 36.4, which doesn't count, since the crystal absorbs at or near those wavelengths.", "Sunlight (AM1.5G) offers 35.2 mA/cm² above the band gap of 1.33 eV, of which a film 500 nm thick on a mirror, with no reflection at its front, absorbs 11.1 by direct transitions. With only the radiative loss of a perfect absorber with that gap, a film's efficiency would be 10.3%. With so indirect a gap a real film also absorbs with a phonon's help, as silicon does, and could be far more efficient.", "A weaker band lies below the main absorption, and the onset at 1 per μm may be either's.", "The remaining notes are on the crystal's structure and ground state.", "At its size, the gap in r²SCAN+rVV10 is typically 20 to 40% too narrow, by our tests, and can be under half the real one."]}, "run_times": {"this_property": ["HSE06 single point with band energies (7 atoms, 147 k-points, bands at 4 k-points): 19 s on 16 vCPUs (Intel Xeon).", "r²SCAN+rVV10 single point with independent-particle optics (7 atoms, 243 k-points, 94 bands, k·p interpolation between the k-points): 41 s on 4 vCPUs (Intel Xeon).", "r²SCAN+rVV10 single point with independent-particle optics (7 atoms, 243 k-points, 1 k-point for the optics, 35 empty bands): 16 s on 4 vCPUs (Intel Xeon).", "Together these used 8.9 vCPU-minutes."]}}